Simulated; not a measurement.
{"film": "CuAl", "face": "η₂-CuAl(001)", "precursor": "[Cu(iPr-amd)]2", "co_reactants": ["AlH(CH3)2"], "abbreviations": {"HiPr-amd": "N,N'-diisopropylacetamidine, C8H18N2", "iPr-amd": "N,N'-diisopropylacetamidinate, C8H17N2"}, "about": "A calculated cycle of thermal atomic layer deposition (ALD), in growth on one face of the film itself, so it says nothing of nucleation on another material. Its values are calculated, and use a measurement only where they say so. The precursor and the process may never have been tried, and volatility wasn't calculated. * marks an adsorbed species, (g) a gas and (s) a solid. Formulas show which atoms are joined, and no multiple bonds.", "caveat": "In rev-vdW-DF2's tests of this slab with Cl, CO and an adatom, a finer k-mesh than the energies' moved an energy of adsorption by up to 0.02 eV (1.6%), a wider cell (where the site was the same) by 0.01 eV (1.1%), and more held layers by 0.05 eV (3.6%), where the percentages are of those energies' mean size. The film is taken to be this form of the crystal, though it may grow in another, or be amorphous.", "series": ["Thermal ALD on η₂-CuAl(001) with AlH(CH3)2, in which the metal's precursor changes", "Thermal ALD on η₂-CuAl(001) from [Cu(iPr-amd)]2, in which the co-reactant changes", "Thermal ALD from [Cu(iPr-amd)]2 and AlH(CH3)2, in which the film or its face changes"], "conditions": "[Cu(iPr-amd)]2 at 10 Pa for 2 s, then AlH(CH3)2 at 100 Pa for 10 s, each followed by 5 s in vacuum. Single Cu(iPr-amd) units are in equilibrium with larger molecules, which are taken to land as such units with no barrier. Single AlH(CH3)2 units are in equilibrium with larger molecules, which are taken to land as such units with no barrier.", "method": {"slab": "The slab was cut from the crystal at rev-vdW-DF2's lattice (a = 12.064, b = 4.085, c = 6.914 Å), and is 11.3 Å thick, with its lowest 70% of atoms held and Al and Cu outermost. That cell is monoclinic, with β = 124.9°. In rev-vdW-DF2 it had the lowest surface energy of 43 endings of 6 low-index faces that aren't polar, each in its smallest cell, at chemical potentials midway between those of the film's equilibria with its two neighbouring solids.", "dft": "Plane-wave PAW DFT in our DFT code. Each adsorbed fragment and each step was calculated alone on a slab about 11 to 14 Å wide. Learned potentials proposed poses and paths, and rev-vdW-DF2 gave the structures and the adsorbates' harmonic vibrations. r²SCAN+rVV10, optB88-vdW and RPBE are single points on those. optB88-vdW is close kin to rev-vdW-DF2, so their agreement shows little. RPBE has no dispersion, and can leave a molecule unbound on those structures, which acts as a false barrier to its landing, so its kinetics means little for bulky precursors.", "network": "The steps were listed by rule: the loss of each ligand, the scissions of small fragments, chosen transfers of H and of ligands, and the ways to volatile products. A step outside that list may be faster. A metal complex or silane that any of our cycles doses is taken only in the pose in which it lands, even where a step makes it on the face. Some have a form that is lower by 0.2 to about 2 eV, so such a step can be far too slow. A larger ligand breaks down only by the one or two routes that a rough search with the learned potential PET-MAD found easiest, and takes H in one order. That choice matters: for one Ru precursor, adding other cycles' carbon fragments cut the growth 7 to 600 times, and the precursor's own deposition thousands of times. The co-reactant by itself runs on all this cycle's steps, which depend on the precursor's ligands, so its own deposit, and whether growth counts as self-limited, can differ greatly between cycles on one face.", "rates": "Harmonic transition-state theory, on the adsorbates' own modes less a saddle's lowest, with those under 50 cm⁻¹ raised to that, and ideal gases with their full entropy. There's no tunnelling, and equivalent paths count once. Diffusion and a molecule's landing in its adsorbed state are assumed to have no barrier. An atom joins or leaves a solid, with no barrier, as a bare adatom. On a flat face a lone one usually lies well above the solid, so the last ligand may leave more easily at a real step or island. A metal atom can also do so with one of the face's O, as at a kink, and in a further run with one halogen. Either can give etching, which may or may not be real. Where DFT's layers of a compound film's own elements, or of Al or Zn, gather into islands, atoms also pass straight between those and the solids, which can speed etching as well as growth, though a step's values are a lone adatom's. Other atoms first have to leave theirs.", "simulation": "Our own mean-field rate equations, with 15 sites a nm² and nothing fitted to measurements, ran from the clean face for up to 100 cycles. Residues can go on building up for thousands, so even a growth that isn't marked as still changing may later fall, or stop. By-products never return, one with a metal, Si or B but no C or H leaves no faster than its vapour pressure in that functional allows (where it isn't also a reactant, and the calculated solids and 100 Pa of O2 can make it up; RPBE's is often many powers of ten above the others', and can give false etching), and the face keeps its structure. In a cycle, residues stay on top and block the face, and a solid that their chemical potentials favour is only noted. The precursor was also run by itself, on the steps that all its cycles on this face share, and once more with its metal's carbides, nitrides, oxides and phosphides free to grow and one atomic layer of the film within reach. Any carbon of its own can also become graphite, with no barrier, in a third such run, and in no other. In those three its own O, and its N except on a nitride, are crowded as its other fragments are. No other solid has a surface of its own, so the model can miss the growth of an oxide that ends a real window. The cycles ended sooner only where they repeated exactly, or were very slow to integrate. Any others are marked as still changing if their deposit varied by over 5% plus 0.005 atoms a nm² in the last 30, unless they swing. A swing's mean can depend on the time steps. The metal and each calculated compound of the film's two elements can grow, with no barrier to nucleation or to mixing, though a bare metal atom reaches a compound only through its pure solid, and one atomic layer of the earlier film can react in each cycle, or in the whole of a reactant's run by itself. Many windows rest on that depth. Bare foreign adatoms that are under 1e-20 a site name no solid, unless the face also holds islands of them, or bare carbon chains.", "crowding": "A fragment's binding weakens as in DFT's layers of it, or of one with the same two or more atoms other than H, and steeply beyond the densest, which a small cell can make too sharp for a large ligand. Any other, and NH3, is raised by the layer's spreading pressure times its van der Waals footprint, and if it's volatile by at most its binding. Any attraction in DFT's layers is left out, unless single atoms gather into islands. A gas with a calculated vapour pressure counts as volatile above 1e-4 Pa, a sharp switch that can itself start or stop the growth. Only this cycle's own layers lend their curves, so another cycle on this face may crowd the same fragment differently. A molecule that may lie on top of the layer takes almost no room, so one that evaporates slowly can pile up past a layer. A metal complex's saddle is raised as its reactants are, and any other by the mean of its two sides. There are no hydrogen bonds between unlike species, so NH3 and H2O are hindered too much. In 5678 of our rev-vdW-DF2 calculations of a fragment or a saddle in a layer of another, made after this rule was chosen, the mean rise was 0.52 eV, and 0.80 eV by this rule, whose mean error was 0.50 eV (77% of the rises' mean size). 40% of those layers were of O, CO, Cl or F, and 75% on pure metals. A full layer can jam, since a step's products need their whole size in it, which can give a false lack of growth. Growth can be very sensitive to those sizes: making one residue 7% smaller cut one cycle's a hundredfold, and giving fragments that differ only in H their own sizes, in place of one, moved some onsets by over 200 K, in several functionals alike. The model also assumes that H crowds only H, that bare metal atoms crowd only each other, that a co-reactant's own O, N, halogen, Si, B, Al or Zn species crowd only each other (but for O beside a halide or oxide precursor), and that all the rest crowd each other. In DFT's layers those groups do crowd each other. The assumption stands in for a real layer's defects and for reactions on top of it, so the groups' amounts can add up to more than a real face holds. One further run has a single group. Where a layer was calculated in two cells, and its lone fragment binds more strongly in the wider one than in the narrower, that gain is left out, as is any smaller repulsion."}, "checks_against_measurements": ["This model missed our pass mark against published processes (70% of each outcome right, and temperatures within 50 K, better than guessing their median and 75% in order). So did an earlier version, whose cases guided its changes. It ran at its own doses, on flat faces, and is fitted to no case, but wasn't built blind to any. Growth counted, self-limited or not, at any temperature that the paper tried, unless one foreign solid stayed favoured. The figures are rev-vdW-DF2's. Its new cases are too few for a pass. Of 6 processes that grew the metal, it grew it in 3, but all of those are just old cases with one more dose. In 6 that grew an oxide or a nitride, it grew no metal, but nothing else either. For 7 precursors, its temperatures of decomposition were a mean 219 K from the published ones (42% of the absolute temperature; +162 K with its sign), or 120 K (23%; +40 K) if their carbon can become graphite, against 85 K for guessing their median. Many of the published ones are only upper bounds, and one is disputed. On the old cases, which are no test of the changes, it grew the metal in 19 of the 24 that did (RPBE in 4, and rev-vdW-DF2 in 2 if every adsorbate crowds every other), and wrongly in 3 of the 11 that didn't. It was off by 78 K (16%; +58 K) in 18 lowest reported temperatures of growth, against 47 K for guessing, and by 267 K (50%; +255 K) in 8 of decomposition, or 126 K (24%; +37 K) with graphite, against 86 K. Temperatures outside 50 to 650 °C count as those ends, and without graphite 9 of the 15 precursors didn't decompose below 650 °C. Most of the processes that grew the metal burn the ligands of Ru, Rh or Ir, and none confirms the model's growth from a chloride, or of a silicide or an aluminide.", "The model also missed our pass mark on published processes for Co, Cu, Ni, Pt, W and four nitrides, with no silicide or aluminide among them. They were listed beforehand, but the model was then changed after runs on closely related cycles, and a few weren't calculated. In rev-vdW-DF2 it grew the metal in 13 of 15 that did (7 if every adsorbate crowds every other, and 4 in RPBE), though two of those were only a Cu precursor's own decomposition. The count stayed at 13 until more of nitrogen's steps were added, which made it 14, but that came after these results had been seen, so the gain is no test. It grew the metal in just 2 of 12 more that had been set aside as poorer tests. It grew a conducting nitride in 2 of 10 that did, and only from 450 °C. Of 28 that gave an oxide, another nitride or nothing, it wrongly grew the conductor in 11 (4 with that crowding), and nothing in 14. With O₂ or O₃ as the only co-reactant, all 12 processes of Co, Cu, Ni and W really gave oxides, but it gave the metal in 7. It was off by a mean 122 K (23% of the absolute temperature; +89 K with its sign) in 11 lowest reported temperatures of growth, most of all on the nitrides, against 79 K for guessing their median. In 11 temperatures of decomposition, many only bounds and none on Cu or Ni, it was off by 264 K (51%; +264 K), or 135 K (26%; +84 K) with graphite, against 66 K. Those figures count as 650 °C the 2 that didn't grow below that, and the 7 that didn't decompose (1 with graphite).", "Against the tabulated enthalpies of 26 whole reactions of 12 precursors (halides, carbonyls and RuO₄), for each molecule of precursor, the mean absolute error was 1.57 eV (47% of the mean size) in rev-vdW-DF2, 1.59 (47%) in r²SCAN+rVV10, 1.94 (57%) in optB88-vdW and 1.76 (52%) in RPBE. Every one was too far uphill in every method, so the methods' spread doesn't show this error. VASP repeated three of them in all but RPBE, and was a further 0.05 to 0.36 eV uphill (2% to 13% of the error). In rev-vdW-DF2, 93 differences between them of over 0.3 eV (5.1 on average) were 15% off, and 95% had the right sign. So rev-vdW-DF2 missed our pass mark (0.5 eV and 15%). For 3 that burn two precursors' ligands, the mean absolute error was 5.53 eV (8.9% of the mean size) in rev-vdW-DF2, 4.46 (7.1%) in r²SCAN+rVV10, 5.67 (9.1%) in optB88-vdW and 4.88 (7.8%) in RPBE. So rev-vdW-DF2 missed our pass mark (the same).", "Against 15 barriers of small molecules on Ru, Rh, Ir and NiAl, derived from measurements (three are those of functionals that match molecular beams, one of them RPBE), the mean absolute error was 0.41 eV (46% of the mean size) in rev-vdW-DF2, 0.50 (55%) in r²SCAN+rVV10, 0.35 (39%) in optB88-vdW and 0.16 (18%) in RPBE. On average rev-vdW-DF2 put the 7 from the gas 0.56 eV (77%) too low, the 5 splittings on the surface 0.29 eV (31%) too low and the 3 recombinations 0.28 eV (22%) too high. In rev-vdW-DF2, 29 differences between them of over 0.2 eV (0.87 on average) were 58% off, and 86% had the right sign. So rev-vdW-DF2 missed our pass mark (0.2 eV and 25%, with differences under 50% off and 85% right in sign). RPBE met it. Trends between faces are barely tested. No measured case had a halogen, a precursor or a large ligand, or was on Mo or a silicide.", "Against 9 binding energies of H, O and small molecules on Ru, Rh and Ir, derived from measurements, the mean absolute error was 0.33 eV (29% of the mean size) in rev-vdW-DF2, 0.49 (43%) in r²SCAN+rVV10, 0.33 (29%) in optB88-vdW and 0.29 (25%) in RPBE. In rev-vdW-DF2, all of them were too strong. RPBE's error is mostly that of NH₃ and two alkanes, which it binds too weakly or not at all. In rev-vdW-DF2, 7 differences between them of over 0.2 eV (0.61 on average) were 25% off, and 100% had the right sign. So rev-vdW-DF2 missed our pass mark (0.2 eV and 25%, with differences under 50% off and 85% right in sign). Trends between faces are barely tested. No measured case had a halogen, a precursor or a large ligand, or was on Mo or a compound."], "this_network": {"fragments": 93, "steps": {"with a saddle": 128, "with no saddle on their lowest proposed path": 1}, "layers": 15}, "how_steps_are_given": "Each functional's list is the reaction energy and the barrier (electronic, in eV), and log10 of the rate constant per second at 200, 300 and 400 °C. All are for the bare face, and count from reactants that lie apart, so crowding changes them. A rate is the constant times each reactant's coverage, and a landing's is for one site at its dose's pressure. The bonds and the prefactor are rev-vdW-DF2's, and the prefactor goes with the electronic barrier at 300 °C. The lists of fastest steps rank only scissions, chosen transfers and desorption, and not additions or most other reverse steps, which may be faster.", "cycle": {"simulation": "rev-vdW-DF2's at 50 °C", "outcome": "self-limited growth", "its last cycle's balance for each Cu atom, to two figures, without traces but with side reactions, which an endless supply of gas can make huge": "0.5 [Cu(iPr-amd)]2(g) + 1.3 [AlH(CH3)2]2(g) + 0.055 [AlH(CH3)2]3(g) + 1.4 AlH(CH3)2(g) → 0.019 CuAl2(s) + 0.97 CuAl(s) + 0.92 Al(iPr-amd)(CH3)2(g) + 0.082 AlH2(iPr-amd)(g) + 2.2 Al(CH3)3(g) + 2 H2(g)", "route": "One closed route along that cycle's net flows, for one unit of CuAl. Others run beside it, so its net reaction needn't be the balance.", "net": {"reaction": "1/2 [Cu(iPr-amd)]2(g) + 2 [AlH(CH3)2]2(g) → CuAl(s) + Al(iPr-amd)(CH3)2(g) + 2 Al(CH3)3(g) + 2 H2(g)", "electronic energy, and free energy at 200, 300 and 400 °C with each gas at 1 bar, in eV": {"rev-vdW-DF2": [-1.2, -3.02, -3.37, -3.72], "r²SCAN+rVV10": [-1.23, -3.06, -3.41, -3.76], "optB88-vdW": [-0.98, -2.8, -3.15, -3.5], "RPBE": [-1.25, -3.07, -3.42, -3.77]}, "agreement": "The functionals agree on the sign at 300 °C, where they differ by up to 0.27 eV, or 8% of its mean size.", "by_other_methods": {"about": "Enthalpy at 298 K, partly from measurement. The gases and the solid's free atoms are in each method, in Gaussians, with rev-vdW-DF2's vibrations. The atoms condense by their elements' measured enthalpies of sublimation (CRC Handbook, 2000), and a compound forms from its elements in rev-vdW-DF2. It has no spin–orbit coupling, whose lowering of a heavy atom would put deposition further downhill. No rate or simulation uses it. Against the tabulated enthalpies of 12 reductions of gaseous halides and oxides by H₂, the mean absolute error was 0.46 eV (20% of the mean size) in ωB97M-V, 0.55 (23%) in ωB97M(2) and 0.35 (15%) in CCSD(T). So ωB97M-V missed our pass mark (0.5 eV and 15%). On the 26 reactions by which the slabs' methods were checked, the mean absolute error was 0.72 eV (21% of the mean size) in ωB97M-V, 0.85 (25%) in ωB97M(2) and 0.32 (9.4%) in CCSD(T). On the 3 that burn ligands, the mean absolute error was 1.68 eV (2.7% of the mean size) in ωB97M-V, 1.68 (2.7%) in ωB97M(2) and 0.32 (2.1%) in CCSD(T) (on the 1 that gave a value). No scored case had Rh or Ir.", "enthalpy_at_25_°C_eV": {"ωB97M-V": -1.27, "ωB97M(2)": -0.86}}}, "doses": [{"dose": "[Cu(iPr-amd)]2", "sum": "1/2 [Cu(iPr-amd)]2(g) + 2 AlH(CH3)* → CuAl(s) + Al(iPr-amd)(CH3)2(g) + H2(g)", "steps": [{"step": "[Cu(iPr-amd)]2(g) → 2 Cu(iPr-amd)*", "times": "1/2", "rev-vdW-DF2": [-4.18, 0.0, 3.6, 3.6, 3.5], "r²SCAN+rVV10": [-4.56, 0.0, 3.6, 3.6, 3.5], "optB88-vdW": [-4.41, 0.0, 3.6, 3.6, 3.5], "RPBE": [-1.77, 0.0, 3.6, 3.6, 3.5]}, {"step": "Cu(iPr-amd)* → Cu* + iPr-amd*", "rev-vdW-DF2": [-0.21, 0.81, 3.8, 5.3, 6.4], "r²SCAN+rVV10": [0.0, 1.06, 1.2, 3.2, 4.6], "optB88-vdW": [-0.29, 0.73, 4.7, 6.0, 7.0], "RPBE": [-0.18, 0.96, 2.3, 4.0, 5.3], "bonds_at_the_saddle": "Cu–N 3.22 Å", "log10_prefactor": 12.5}, {"step": "AlH(CH3)* → Al(CH3)* + H*", "times": "2", "rev-vdW-DF2": [0.35, 0.82, 5.1, 6.6, 7.7], "r²SCAN+rVV10": [0.52, 0.92, 4.0, 5.7, 6.9], "optB88-vdW": [0.3, 0.86, 4.7, 6.3, 7.4], "RPBE": [0.29, 0.81, 5.3, 6.7, 7.8], "bonds_at_the_saddle": "Al–H 2.55 Å", "log10_prefactor": 13.8}, {"step": "Al(CH3)* → Al* + CH3*", "rev-vdW-DF2": [-0.15, 0.39, 7.7, 8.5, 9.0], "r²SCAN+rVV10": [-0.12, 0.43, 7.3, 8.1, 8.7], "optB88-vdW": [-0.17, 0.39, 7.8, 8.5, 9.0], "RPBE": [0.01, 0.63, 5.2, 6.3, 7.1], "bonds_at_the_saddle": "Al–C 3.16 Å", "log10_prefactor": 11.9}, {"step": "Al(CH3)* + CH3* → Al(CH3)2*", "rev-vdW-DF2": [0.18, 0.55, 6.5, 7.5, 8.3], "r²SCAN+rVV10": [-0.06, 0.42, 7.9, 8.7, 9.2], "optB88-vdW": [0.29, 0.6, 6.0, 7.1, 7.9], "RPBE": [0.4, 0.7, 4.9, 6.2, 7.1], "bonds_at_the_saddle": "Al–C 3.56 Å", "log10_prefactor": 12.4}, {"step": "Al(CH3)2* + iPr-amd* → Al(iPr-amd)(CH3)2*", "rev-vdW-DF2": [0.44, 0.53, 6.0, 7.0, 7.6], "r²SCAN+rVV10": [0.52, 0.56, 5.3, 6.3, 7.0], "optB88-vdW": [0.3, 0.47, 6.6, 7.5, 8.2], "RPBE": [0.99, 0.99, 0.4, 2.2, 3.5], "bonds_at_the_saddle": "Al–N 2.48 Å", "log10_prefactor": 11.7}, {"step": "Al(iPr-amd)(CH3)2* → Al(iPr-amd)(CH3)2(g)", "rev-vdW-DF2": [1.24, 1.24, 9.1, 11.4, 12.9], "r²SCAN+rVV10": [1.31, 1.31, 8.4, 10.8, 12.4], "optB88-vdW": [1.5, 1.5, 6.4, 9.1, 11.0], "RPBE": [-1.12, 0.0, 13.0, 13.1, 13.1], "log10_prefactor": 22.3}, {"step": "2 H* → H2*", "rev-vdW-DF2": [0.36, 0.85, 4.6, 6.1, 7.2], "r²SCAN+rVV10": [0.34, 0.98, 3.3, 5.0, 6.2], "optB88-vdW": [0.46, 0.93, 3.8, 5.4, 6.6], "RPBE": [0.26, 0.89, 4.3, 5.8, 6.9], "bonds_at_the_saddle": "H–H 0.97 Å", "log10_prefactor": 13.6}, {"step": "H2* → H2(g)", "rev-vdW-DF2": [0.05, 0.05, 12.0, 12.0, 11.9], "r²SCAN+rVV10": [0.05, 0.05, 12.1, 12.0, 11.9], "optB88-vdW": [0.06, 0.06, 11.9, 11.9, 11.8], "RPBE": [-0.01, 0.0, 12.7, 12.5, 12.4], "log10_prefactor": 12.4}, {"step": "Cu* → Cu(s)", "reaction_energy_eV": {"rev-vdW-DF2": -0.56, "r²SCAN+rVV10": -0.84, "optB88-vdW": -0.5, "RPBE": -0.47}}, {"step": "2/3 Cu(s) + Al* → 1/3 Cu2Al3(s)", "times": "3/2", "reaction_energy_eV": {"rev-vdW-DF2": -0.43, "r²SCAN+rVV10": -0.69, "optB88-vdW": -0.33, "RPBE": -0.49}}, {"step": "Cu2Al3(s) → 2 CuAl(s) + Al*", "times": "1/2", "reaction_energy_eV": {"rev-vdW-DF2": 0.11, "r²SCAN+rVV10": 0.38, "optB88-vdW": 0.03, "RPBE": 0.16}}]}, {"dose": "AlH(CH3)2", "sum": "2 [AlH(CH3)2]2(g) → 2 Al(CH3)3(g) + 2 AlH(CH3)* + H2(g)", "steps": [{"step": "[AlH(CH3)2]2(g) → 2 AlH(CH3)2*", "times": "2", "rev-vdW-DF2": [-1.96, 0.0, 4.8, 4.4, 2.9], "r²SCAN+rVV10": [-2.32, 0.0, 4.9, 4.8, 4.2], "optB88-vdW": [-1.93, 0.0, 4.8, 4.5, 3.1], "RPBE": [-0.69, 0.0, 4.7, 3.1, 1.2]}, {"step": "AlH(CH3)2* → AlH(CH3)* + CH3*", "times": "4", "note": "Its lowest proposed path had no saddle. Any further barrier is the height of a pose on that path over the lowest one.", "rev-vdW-DF2": [-0.3, 0.2, 12.0, 12.5, 12.8], "r²SCAN+rVV10": [-0.08, 0.32, 10.7, 11.4, 11.9], "optB88-vdW": [-0.39, 0.14, 12.6, 13.0, 13.1], "RPBE": [-0.43, 0.09, 13.0, 13.1, 13.1], "log10_prefactor": 14.2}, {"step": "AlH(CH3)* → Al(CH3)* + H*", "times": "2", "values": "as above"}, {"step": "Al(CH3)* + CH3* → Al(CH3)2*", "times": "2", "values": "as above"}, {"step": "Al(CH3)2* + CH3* → Al(CH3)3*", "times": "2", "rev-vdW-DF2": [0.28, 0.33, 8.5, 9.1, 9.6], "r²SCAN+rVV10": [0.12, 0.24, 9.6, 10.0, 10.3], "optB88-vdW": [0.32, 0.35, 8.4, 9.0, 9.5], "RPBE": [0.28, 0.32, 8.7, 9.3, 9.7], "bonds_at_the_saddle": "Al–C 2.78 Å", "log10_prefactor": 12.1}, {"step": "Al(CH3)3* → Al(CH3)3(g)", "times": "2", "rev-vdW-DF2": [1.25, 1.25, 5.7, 7.9, 9.4], "r²SCAN+rVV10": [1.51, 1.51, 2.9, 5.6, 7.4], "optB88-vdW": [1.26, 1.26, 5.6, 7.8, 9.3], "RPBE": [0.37, 0.37, 13.0, 13.1, 13.1], "log10_prefactor": 18.9}, {"step": "2 H* → H2*", "values": "as above"}, {"step": "H2* → H2(g)", "values": "as above"}]}]}, "competing_reactions": {"fastest_steps_of_each_reactant_and_ligand": {"Cu(iPr-amd)*": [{"step": "Cu(iPr-amd)* → Cu* + iPr-amd*", "values": "as above"}, {"step": "Cu(iPr-amd)* → Cu(CH3CH(CH3)NC(CH2)NCH(CH3)CH3)* + H*", "rev-vdW-DF2": [0.15, 1.22, 1.8, 3.7, 5.1], "r²SCAN+rVV10": [0.27, 1.24, 1.6, 3.6, 4.9], "optB88-vdW": [0.04, 1.24, 1.6, 3.6, 4.9], "RPBE": [0.4, 1.6, -2.2, 0.4, 2.3], "bonds_at_the_saddle": "C–H 1.59 Å", "log10_prefactor": 14.5}, {"step": "Cu(iPr-amd)* + H* → Cu* + HiPr-amd*", "rev-vdW-DF2": [0.21, 1.36, -1.3, 1.2, 2.9], "r²SCAN+rVV10": [0.45, 1.39, -1.6, 0.9, 2.7], "optB88-vdW": [0.17, 1.49, -2.6, 0.1, 2.0], "RPBE": [0.45, 1.44, -2.1, 0.5, 2.4], "bonds_at_the_saddle": "Cu–N 2.07 Å, N–H 1.41 Å", "log10_prefactor": 13.2}, {"step": "Cu(iPr-amd)* → Cu(iPr-amd)(g)", "rev-vdW-DF2": [4.29, 4.29, -24.9, -17.2, -11.7], "r²SCAN+rVV10": [4.74, 4.74, -29.7, -21.1, -15.1], "optB88-vdW": [4.44, 4.44, -26.5, -18.5, -12.9], "RPBE": [2.65, 2.65, -7.5, -2.8, 0.5], "log10_prefactor": 20.6}], "AlH(CH3)2*": [{"step": "AlH(CH3)2* → AlH(CH3)* + CH3*", "values": "as above"}, {"step": "AlH(CH3)2* → Al(CH3)2* + H*", "rev-vdW-DF2": [0.24, 0.68, 6.6, 7.8, 8.6], "r²SCAN+rVV10": [0.39, 0.74, 5.9, 7.2, 8.2], "optB88-vdW": [0.2, 0.74, 5.9, 7.2, 8.2], "RPBE": [0.26, 0.75, 5.8, 7.2, 8.1], "bonds_at_the_saddle": "Al–H 2.62 Å", "log10_prefactor": 13.7}, {"step": "AlH(CH3)2* → AlH(CH3)2(g)", "rev-vdW-DF2": [1.75, 1.75, 0.3, 3.3, 5.5], "r²SCAN+rVV10": [2.03, 2.03, -2.7, 0.9, 3.4], "optB88-vdW": [1.75, 1.75, 0.3, 3.4, 5.5], "RPBE": [1.03, 1.03, 8.1, 9.8, 10.9], "log10_prefactor": 18.8}], "iPr-amd*": [{"step": "iPr-amd* → CH3CH(CH3)NCCH3* + CH3CH(CH3)N*", "rev-vdW-DF2": [0.15, 1.14, 1.1, 3.1, 4.5], "r²SCAN+rVV10": [0.15, 1.31, -0.7, 1.6, 3.2], "optB88-vdW": [0.06, 1.08, 1.8, 3.6, 5.0], "RPBE": [0.15, 1.43, -1.9, 0.6, 2.3], "bonds_at_the_saddle": "C–N 1.95 Å", "log10_prefactor": 13.1}, {"step": "iPr-amd* → CH3CH(CH3)NC(CH2)NCH(CH3)CH3* + H*", "rev-vdW-DF2": [0.36, 1.44, -0.1, 2.2, 3.8], "r²SCAN+rVV10": [0.39, 1.56, -1.4, 1.1, 2.9], "optB88-vdW": [0.31, 1.43, 0.0, 2.2, 3.8], "RPBE": [0.72, 1.8, -3.9, -1.0, 1.1], "bonds_at_the_saddle": "C–H 1.87 Å", "log10_prefactor": 14.8}], "CH3*": [{"step": "CH3* → CH2* + H*", "rev-vdW-DF2": [0.47, 1.75, -4.9, -2.0, 0.1], "r²SCAN+rVV10": [0.65, 1.89, -6.4, -3.1, -0.9], "optB88-vdW": [0.37, 1.79, -5.3, -2.3, -0.1], "RPBE": [0.61, 1.88, -6.2, -3.0, -0.8], "bonds_at_the_saddle": "C–H 1.62 Å", "log10_prefactor": 13.5}, {"step": "CH3* → CH3(g)", "rev-vdW-DF2": [2.46, 2.46, -9.4, -5.0, -2.0], "r²SCAN+rVV10": [2.31, 2.31, -7.8, -3.7, -0.9], "optB88-vdW": [2.5, 2.5, -9.7, -5.3, -2.2], "RPBE": [2.09, 2.09, -5.4, -1.8, 0.8], "log10_prefactor": 16.6}]}, "the_precursor_alone": {"about": "One dose and purge of the precursor on the clean face at 400 °C, in rev-vdW-DF2's simulation.", "gases_given_off_less_taken_up_per_nm2": {"H2(g)": 7.9, "CH3CH(CH3)NCHCH3(g)": 2.7, "[Cu(iPr-amd)]2(g)": -2.5, "CH3CCH(g)": 0.62, "CH2CCH2(g)": 0.22, "C2H2(g)": 0.12, "CH3CH(CH3)NCCH2(g)": 0.097}, "left_on_each_nm2": {"CHCN*": 2.5, "CH2C(CH2)N*": 1.7, "Al(iPr-amd)*": 1.5, "Cu*": 0.51, "C*": 0.44, "Al*": 0.33}, "one_of_its_routes": "26/5 CuAl(s) + [Cu(iPr-amd)]2(g) → 4/5 Cu9Al4(s) + 2 Al(iPr-amd)*", "steps": [{"step": "[Cu(iPr-amd)]2(g) → 2 Cu(iPr-amd)*", "values": "as above"}, {"step": "Cu(iPr-amd)* → Cu* + iPr-amd*", "times": "2", "values": "as above"}, {"step": "Cu* → Cu(s)", "times": "2", "values": "as above"}, {"step": "9/5 CuAl(s) → 1/5 Cu9Al4(s) + Al*", "times": "26/9", "reaction_energy_eV": {"rev-vdW-DF2": 0.4, "r²SCAN+rVV10": 0.63, "optB88-vdW": 0.31, "RPBE": 0.45}}, {"step": "Al* + iPr-amd* → Al(iPr-amd)*", "times": "2", "rev-vdW-DF2": [0.44, 1.07, 1.5, 3.5, 4.9], "r²SCAN+rVV10": [0.37, 1.17, 0.4, 2.6, 4.1], "optB88-vdW": [0.51, 1.11, 1.1, 3.1, 4.6], "RPBE": [0.43, 1.29, -0.8, 1.5, 3.2], "bonds_at_the_saddle": "Al–N 2.53 Å", "log10_prefactor": 12.9}, {"step": "9/4 Cu(s) + Al* → 1/4 Cu9Al4(s)", "times": "8/9", "reaction_energy_eV": {"rev-vdW-DF2": -0.84, "r²SCAN+rVV10": -1.13, "optB88-vdW": -0.69, "RPBE": -0.91}}]}, "by_thermodynamics": {"about": "Each reactant's most favourable overall reaction by itself or with the film, whatever its rate, among the calculated solids and this network's gases, by rev-vdW-DF2's free energy at 300 °C.", "[Cu(iPr-amd)]2": {"reaction": "134/5 CuAl(s) + [Cu(iPr-amd)]2(g) → 16/5 Cu9Al4(s) + 5/2 Al4C3(s) + 4 AlN(s) + 17/2 CH4(g)", "electronic energy, and free energy at 200, 300 and 400 °C with each gas at 1 bar, in eV": {"rev-vdW-DF2": [-16.46, -21.68, -22.56, -23.44], "r²SCAN+rVV10": [-18.46, -23.69, -24.56, -25.44], "optB88-vdW": [-18.21, -23.44, -24.31, -25.19], "RPBE": [-13.8, -19.03, -19.9, -20.79]}, "agreement": "The functionals agree on the sign at 300 °C, where they differ by up to 4.66 eV, or 20% of its mean size."}, "AlH(CH3)2": {"reaction": "AlH(CH3)2(g) → 1/4 Al4C3(s) + H2(g) + 5/4 CH4(g)", "electronic energy, and free energy at 200, 300 and 400 °C with each gas at 1 bar, in eV": {"rev-vdW-DF2": [-1.36, -1.75, -1.82, -1.89], "r²SCAN+rVV10": [-1.48, -1.88, -1.94, -2.01], "optB88-vdW": [-1.33, -1.72, -1.79, -1.85], "RPBE": [-0.99, -1.39, -1.45, -1.52]}, "agreement": "The functionals agree on the sign at 300 °C, where they differ by up to 0.49 eV, or 28% of its mean size."}}, "decomposition_in_the_gas": {"method": "Single points in Gaussian bases in our DFT code, on PBE0-D3(BJ) structures, for the single steps that a search with the learned potential OrbMol-v2 found likeliest. Saddles have transition-state theory's rates, and bonds that break without one a ceiling, from rejoining at every collision. The rates are for 10 Pa of the vapour in 100 Pa of N2, and are forward ones alone, so less is lost where the products rejoin. Surfaces, chains and routes of several steps aren't counted, and can be far faster. Against 5 measured rates of silanes' and aluminium alkyls' eliminations at high pressure, the rates were off by a mean factor of 18.1 in ωB97M-V, 19.8 in PBE0-D3(BJ) and 86.0 in r²SCAN-D4. As free-energy barriers, in ωB97M-V, 8 differences between them of over 0.2 eV (0.68 on average) were 29% off, and 100% had the right sign. So ωB97M-V missed our pass mark (tenfold, with differences under 50% off and 85% right in sign). No transition metal's rate was checked, nor the slowing at low pressure. These rates aren't in the simulation.", "[Cu(iPr-amd)]2": {"fastest_at_400_°C": "Cu(iPr-amd) → CuH + CH3CH(CH3)NC(CH3)NC(CH3)CH3", "doubts": ["These are the rates of the route through single Cu(iPr-amd) alone, and neither the vapour's rate nor a ceiling on it: at 300 °C it's mostly oligomers, which may decompose far faster by themselves."], "log10 of the calculated channels' forward rate per second at 200, 300 and 400 °C": {"ωB97M-V": [-9.6, -4.2, -0.9], "PBE0-D3(BJ)": [-11.1, -5.0, -1.5], "r²SCAN-D4": [-12.3, -6.6, -3.1], "ωB97M(2)": [-13.4, -6.9, -2.8]}, "notes_on_the_results": {"doubts": ["The splitting of Cu2(iPr-amd)2 isn't counted as decomposition. In ωB97M-V, under 0.1% of the formula units in 10 Pa are single Cu(iPr-amd) at 100 °C, and under 0.1% at 400 °C. The total lacks their reactions with each other, and the oligomers' own channels."]}}, "AlH(CH3)2": {"fastest_at_400_°C": "AlH(CH3)2 → AlH(CH3) + CH3", "log10 of a ceiling on the calculated channels' forward rate per second at 200, 300 and 400 °C": {"ωB97M-V": [-20.9, -14.0, -9.5], "PBE0-D3(BJ)": [-19.9, -12.5, -7.8], "r²SCAN-D4": [-18.8, -11.5, -6.9], "ωB97M(2)": [-21.1, -13.9, -9.3], "CCSD(T)": [-20.2, -13.2, -8.7]}, "notes_on_the_results": {"doubts": ["The splitting of Al2H2(CH3)4 or Al3H3(CH3)6 isn't counted as decomposition. In ωB97M-V, under 0.1% of the formula units in 10 Pa are single AlH(CH3)2 at 100 °C, and 99.9% at 400 °C. The total lacks their reactions with each other, and the oligomers' own channels."]}}}}, "simulated_growth": {"about": "Simulated every 25 °C. Growth is the metal's atoms a nm² in the last cycle, and counts from 0.15. It's unlimited, as in chemical vapour deposition, if it's over 30 or if a dose of the precursor by itself still deposits over a quarter as much after 200 to 1,900 s of it, on the shared steps, which lack any traps or routes that this cycle's add. That deposit may then still be changing, by tenfold or more. What one reactant deposits otherwise is named at about that share, and etching is a net loss of the metal. Such rates assume an endless supply of gas. Self-limited growth needn't be saturated, since the cycle may clear the residues that stop a reactant by itself. A window is where growth is self-limited, the metal's share of the deposit is within 9 at.% of the film's, the precursor doesn't go on depositing with its residues, and no foreign solid is named. One is named only if it's favoured at the end of every dose (in unlimited growth, of the precursor's), among the elements and the incomplete set of compounds, nearly all binary, that were calculated. The face also has to hold over one atom a nm² of each of its foreign elements, even if only in whole ligands, so a solid may be favoured within a window too. Of several, the one that gains most for each of its atoms is named, though another may be more stable. Where the cycles swing, and no solid passes that test in all of them, one that passes it in over half of them is named. All four functionals put every checked deposition from a halide, a carbonyl or RuO4 too far uphill, by about half of its enthalpy's mean size, so a lack of growth, or etching, may be false even where they agree.", "doubt": "Any metal from the precursor by itself grows at this compound face's rates, though it would soon cover the face, so such growth may be false. As the precursor lands, a ligand already lets go of much of its hold on the metal, so its binding includes that, and its first barriers aren't those of the whole molecule. Whether a search finds such a form is partly chance, and can make similar precursors' binding differ by over 2 eV. The precursor's carbon has no sink in the model's main runs, so any that stays shuts the face, and limits the growth by assumption. A lack of deposition by the precursor alone, or a window's upper end, is therefore no sign that it's stable. In the other limit, if its carbon can also become graphite with no barrier, which may be too easy, the precursor alone first goes on depositing at 525 °C in rev-vdW-DF2. Only bare C atoms and chains become graphite, so any other fragments can jam the face, and delay that by over 100 K. In rev-vdW-DF2 at 325 to 400 °C a dose converts or removes nearly all of the main solid in the one layer within reach, so with a deeper reach it might go on. Whether rev-vdW-DF2 has a window rests on which adsorbates are assumed to crowd each other.", "rev-vdW-DF2": {"outcomes": {"50 °C": "self-limited growth", "75 °C": "growth, off the film's composition; the co-reactant by itself, from the clean face, goes on depositing its own metal", "100 °C": "the cycles deposit an excess of the co-reactant's metal; the co-reactant by itself, from the clean face, goes on depositing its own metal", "125 °C": "the cycles deposit an excess of the co-reactant's metal, with solid Al4C3 favoured; the co-reactant by itself, from the clean face, goes on depositing its own metal", "150 °C": "the cycles deposit an excess of the co-reactant's metal, with solid C favoured; the co-reactant by itself, from the clean face, goes on depositing its own metal", "175 to 250 °C": "the cycles deposit an excess of the co-reactant's metal, off the film's composition, with solid C favoured; the co-reactant by itself, from the clean face, goes on depositing its own metal", "275 to 300 °C": "the cycles deposit an excess of the co-reactant's metal, off the film's composition, with solid AlN favoured; the co-reactant by itself, from the clean face, goes on depositing its own metal", "325 to 400 °C": "the cycles deposit an excess of the co-reactant's metal, off the film's composition, with solid AlN favoured; a dose converts or removes nearly all of the main solid within reach, so the amounts may depend on that assumed depth; the co-reactant by itself, from the clean face, goes on depositing its own metal", "425 to 525 °C": "the cycles deposit an excess of the co-reactant's metal, off the film's composition, with solid C favoured; a dose converts or removes nearly all of the main solid within reach, so the amounts may depend on that assumed depth; the co-reactant by itself, from the clean face, goes on depositing its own metal", "550 to 650 °C": "unlimited growth, off the film's composition, with solid C favoured; a dose converts or removes nearly all of the main solid within reach, so the amounts may depend on that assumed depth; the co-reactant by itself, from the clean face, goes on depositing its own metal"}, "°C": [100, 150, 200, 250, 300, 350, 400], "Cu in a cycle": [0.085, 0.045, 0.81, 2.1, 4.7, 7.7, 7.7], "Al in a cycle": [52, 1500, 19000, 150000, 840000, 3100000, 4400000], "Cu from the precursor alone, with no sink for its carbon": [0, 0, 0, 0, 0, 0.0081, 0], "Cu from the precursor alone, if its residues can form solids, and its carbon graphite, with no barrier": [0, 0, 0, 0, 0, 0.0079, 0], "atoms from AlH(CH3)2 alone, in one dose after a long exposure of the clean face": [52, 1500, 19000, 160000, 840000, 3100000, 4400000], "still_changing_in_the_last_cycle": "75 to 100, 150 and 200 °C", "C left in broken ligands by its first dose": [3.1, 12, 12, 12, 12, 12, 11]}, "r²SCAN+rVV10": {"outcomes": {"50 to 75 °C": "no growth of CuAl", "100 °C": "no growth of CuAl; the co-reactant by itself, from the clean face, goes on depositing its own metal", "125 °C": "growth, off the film's composition; the co-reactant by itself, from the clean face, goes on depositing its own metal", "150 °C": "growth, off the film's composition, with solid Al4C3 favoured; the co-reactant by itself, from the clean face, goes on depositing its own metal", "175 to 200 °C": "the cycles deposit an excess of the co-reactant's metal, off the film's composition, with solid Al4C3 favoured; the co-reactant by itself, from the clean face, goes on depositing its own metal", "225 °C": "the cycles deposit an excess of the co-reactant's metal, off the film's composition, with solid C favoured; the co-reactant by itself, from the clean face, goes on depositing its own metal", "250 to 400 °C": "the cycles deposit an excess of the co-reactant's metal, off the film's composition, with solid AlN favoured; the co-reactant by itself, from the clean face, goes on depositing its own metal", "425 to 525 °C": "the cycles deposit an excess of the co-reactant's metal, off the film's composition, with solid Al4C3 favoured; the co-reactant by itself, from the clean face, goes on depositing its own metal", "550 to 650 °C": "unlimited growth, off the film's composition, with solid C favoured; the co-reactant by itself, from the clean face, goes on depositing its own metal"}, "°C": [100, 150, 200, 250, 300, 350, 400], "Cu in a cycle": [0.11, 0.17, 0.89, 0.51, 0.41, 1.1, 3.3], "Al in a cycle": [0.17, 11, 300, 4600, 36000, 210000, 940000], "Cu from the precursor alone, with no sink for its carbon": [0, 0, 0, 0, 0, 0, 0], "Cu from the precursor alone, if its residues can form solids, and its carbon graphite, with no barrier": [0, 0, 0, 0, 0, 0, 0], "atoms from AlH(CH3)2 alone, in one dose after a long exposure of the clean face": [0.27, 11, 300, 4600, 37000, 210000, 940000], "still_changing_in_the_last_cycle": "75, 125 to 150 and 225 °C", "earlier_cycles_that_did_grow_where_the_last_doesn't,_if_ten_or_more": {"100 °C": 29}, "C left in broken ligands by its first dose": [2.8, 11, 12, 14, 11, 12, 11], "at_100_°C_where_the_cycles_give_no_growth": {"left_on_each_nm2": {"AlH2(CH3)*": 8.0, "Al*": 7.4, "CH3CH(CH3)NC(CH2)NCH(CH3)CH3*": 1.3, "H*": 0.17}, "most_limiting_step": "Cu(iPr-amd)* → Cu* + iPr-amd*, in the dose and purge of AlH(CH3)2. Its barrier on the bare face is 1.06 eV. Made ten times faster both ways, it raises the growth a few cycles later from 0.1 to 0.5, the most of 21 tried that pile up no residue. Over the last 20 of 200 more cycles the mean growth is 1.3 with that haste, and 0.08 without. It makes a bare adatom, which real growth may not need."}}, "optB88-vdW": {"outcomes": {"50 °C": "self-limited growth", "75 °C": "growth; the co-reactant by itself, from the clean face, goes on depositing its own metal", "100 °C": "growth, off the film's composition; the co-reactant by itself, from the clean face, goes on depositing its own metal", "125 to 150 °C": "the cycles deposit an excess of the co-reactant's metal, with solid Al4C3 favoured; the co-reactant by itself, from the clean face, goes on depositing its own metal", "175 to 225 °C": "no growth of CuAl, with solid C favoured; the co-reactant by itself, from the clean face, goes on depositing its own metal", "250 to 275 °C": "the cycles deposit an excess of the co-reactant's metal, off the film's composition, with solid C favoured; the co-reactant by itself, from the clean face, goes on depositing its own metal", "300 to 400 °C": "the cycles deposit an excess of the co-reactant's metal, off the film's composition, with solid AlN favoured; the co-reactant by itself, from the clean face, goes on depositing its own metal", "425 to 450 °C": "the cycles deposit an excess of the co-reactant's metal, off the film's composition, with solid AlN favoured; a dose converts or removes nearly all of the main solid within reach, so the amounts may depend on that assumed depth; the co-reactant by itself, from the clean face, goes on depositing its own metal", "475 to 575 °C": "the cycles deposit an excess of the co-reactant's metal, off the film's composition, with solid C favoured; a dose converts or removes nearly all of the main solid within reach, so the amounts may depend on that assumed depth; the co-reactant by itself, from the clean face, goes on depositing its own metal", "600 to 650 °C": "unlimited growth, off the film's composition, with solid C favoured; a dose converts or removes nearly all of the main solid within reach, so the amounts may depend on that assumed depth; the co-reactant by itself, from the clean face, goes on depositing its own metal"}, "°C": [100, 150, 200, 250, 300, 350, 400], "Cu in a cycle": [0.17, 0, 0, 1.6, 1.7, 2.6, 4.2], "Al in a cycle": [9.1, 190, 0, 37000, 210000, 790000, 2200000], "Cu from the precursor alone, with no sink for its carbon": [0, 0, 0, 0, 0, 0, 0], "Cu from the precursor alone, if its residues can form solids, and its carbon graphite, with no barrier": [0, 0, 0, 0, 0, 0.0073, 0], "atoms from AlH(CH3)2 alone, in one dose after a long exposure of the clean face": [9.0, 270, 4100, 38000, 220000, 790000, 2200000], "still_changing_in_the_last_cycle": "50 to 100 and 250 °C", "C left in broken ligands by its first dose": [11, 12, 12, 12, 12, 12, 11]}, "RPBE": {"outcomes": {"50 to 75 °C": "the cycles deposit an excess of the co-reactant's metal; the co-reactant by itself, from the clean face, goes on depositing its own metal", "100 to 125 °C": "the cycles deposit an excess of the co-reactant's metal, off the film's composition; the co-reactant by itself, from the clean face, goes on depositing its own metal", "150 to 375 °C": "the cycles deposit an excess of the co-reactant's metal, off the film's composition, with solid Al4C3 favoured; the co-reactant by itself, from the clean face, goes on depositing its own metal", "400 to 475 °C": "the cycles deposit an excess of the co-reactant's metal, off the film's composition, with solid C favoured; the co-reactant by itself, from the clean face, goes on depositing its own metal", "500 °C": "unlimited growth, off the film's composition, with solid C favoured; the co-reactant by itself, from the clean face, goes on depositing its own metal", "525 to 575 °C": "the cycles deposit an excess of the co-reactant's metal, off the film's composition, with solid C favoured; the co-reactant by itself, from the clean face, goes on depositing its own metal", "600 to 650 °C": "the cycles deposit an excess of the co-reactant's metal, off the film's composition, with solid C favoured; a dose converts or removes nearly all of the main solid within reach, so the amounts may depend on that assumed depth; the co-reactant by itself, from the clean face, goes on depositing its own metal"}, "°C": [100, 150, 200, 250, 300, 350, 400], "Cu in a cycle": [0.42, 0.87, 0.82, 0.7, 2.4, 3.3, 2.9], "Al in a cycle": [44, 880, 7200, 33000, 130000, 210000, 210000], "Cu from the precursor alone, with no sink for its carbon": [0, 0, 0.023, 0, 0, 0, 0], "Cu from the precursor alone, if its residues can form solids, and its carbon graphite, with no barrier": [0, 0, 0.023, 0, 0, 0.013, 0.0054], "atoms from AlH(CH3)2 alone, in one dose after a long exposure of the clean face": [44, 880, 7200, 33000, 130000, 210000, 210000], "still_changing_in_the_last_cycle": "175 to 200 °C", "C left in broken ligands by its first dose": [0, 0.014, 0.36, 4.1, 11, 11, 11]}, "rev-vdW-DF2, if every adsorbate crowds every other": {"50 °C": "no growth of CuAl", "75 °C": "self-limited growth, off the film's composition", "100 °C": "no growth of CuAl", "125 to 175 °C": "no growth of CuAl; the co-reactant by itself, from the clean face, goes on depositing its own metal", "200 to 400 °C": "no growth of CuAl, with solid C favoured; the co-reactant by itself, from the clean face, goes on depositing its own metal", "425 to 550 °C": "the cycles deposit an excess of the co-reactant's metal, off the film's composition, with solid Al4C3 favoured; the co-reactant by itself, from the clean face, goes on depositing its own metal", "575 to 600 °C": "the cycles deposit an excess of the co-reactant's metal, off the film's composition, with solid C favoured; the co-reactant by itself, from the clean face, goes on depositing its own metal", "625 to 650 °C": "unlimited growth, off the film's composition, with solid C favoured; the co-reactant by itself, from the clean face, goes on depositing its own metal"}}, "one_simulated_cycle": {"about": "Cycle 100 of rev-vdW-DF2's simulation at 50 °C, on each nm². Only the largest amounts are given.", "doses": [{"dose": "[Cu(iPr-amd)]2", "gases_given_off_less_taken_up": {"H2(g)": 4.1, "Al(iPr-amd)(CH3)2(g)": 1.9, "[Cu(iPr-amd)]2(g)": -1.8, "Al(CH3)3(g)": 0.9, "[AlH(CH3)2]2(g)": 0.034, "AlH2(iPr-amd)(g)": 0.024}, "left_after_its_purge": {"AlH2(CH3)*": 2.0, "CH3*": 1.1, "H*": 0.81, "Al(iPr-amd)(CH3)*": 0.8, "iPr-amd*": 0.64, "AlH(CH3)*": 0.41}, "change_in_solids": {"CuAl(s)": 2.9, "CuAl2(s)": -0.12, "Cu9Al4(s)": 0.084}}, {"dose": "AlH(CH3)2", "gases_given_off_less_taken_up": {"Al(CH3)3(g)": 6.9, "AlH(CH3)2(g)": -5.0, "[AlH(CH3)2]2(g)": -4.7, "H2(g)": 3.1, "Al(iPr-amd)(CH3)2(g)": 1.4, "AlH2(iPr-amd)(g)": 0.26, "[AlH(CH3)2]3(g)": -0.19}, "left_after_its_purge": {"AlH2(CH3)*": 5.3, "CH3*": 2.9, "AlH(CH3)*": 2.9, "Al*": 1.2, "H*": 0.42, "CH3C(CH3)N*": 0.21}, "change_in_solids": {"CuAl(s)": 0.52, "CuAl2(s)": 0.19, "Cu9Al4(s)": -0.084, "Cu2Al3(s)": 0.029}}], "atoms_still_piling_up_in_each_cycle": {"C": 0.0086, "H": 0.0085}}, "simulated_window_up_to_400_°C": {"rev-vdW-DF2": "50 °C", "r²SCAN+rVV10": "none", "optB88-vdW": "50 °C", "RPBE": "none", "agreement": "The functionals disagree on whether there is one.", "rev-vdW-DF2, if every adsorbate crowds every other": "none", "what the precursor's own deposition leaves of each window if its carbon can also become graphite with no barrier": {"rev-vdW-DF2": "50 °C", "optB88-vdW": "50 °C"}}}